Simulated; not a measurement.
{"formula": "Cs5TcO4Cl2", "space_group": "Amm2", "property": "refractive index and optical absorption", "method": {"name": "r²SCAN+rVV10 by independent particles, moved to HSE06's gap, without excitons, local fields, phonons or spin–orbit coupling", "program": "dft", "known_error": "We have no test on magnets, and in our tests on 54 other crystals with direct gaps over 1.2 eV, it missed the refractive index measured below the gap by 3% on average."}, "notes": ["In a magnet one shift for all transitions is crude, and those within an ion's own shell, which colour many such crystals, are missing.", "The onsets share the error of HSE06's gap. In our one test on a magnet of a 4d or 5d metal HSE06's gap was about 2 eV wider than the measured one, and in 44 magnetic insulators of 3d metals it missed by 0.7 eV on average.", "The remaining notes are on the crystal's structure and ground state.", "Without a U, the gap in r²SCAN+rVV10 of a compound with moments on an open d shell can be several times too narrow.", "r²SCAN+rVV10 can choose the wrong magnetic order, or give one to a crystal that really has none."], "caution": "Some of these results are doubtful; see the notes after them.", "structure": {"cell": {"a": 9.205, "b": 10.589, "c": 7.094}, "sites": [["Cs", "2a", 0, 0, 0], ["Cs", "8f", 0.2949, 0.1825, 0.368], ["Tc", "2b", 0.5, 0, 0.8707], ["O", "4c", 0.3387, 0, 0.0212], ["O", "4e", 0.5, 0.1354, 0.7062], ["Cl", "4d", 0, 0.1904, 0.6342]], "relaxed_in": "r²SCAN+rVV10", "starting_structure": "a calculated one from the Alexandria database"}, "values": {"refractive_index_at_long_wavelengths": 1.74, "electronic_permittivity": 3.03, "refractive_index_at_589_nm": 1.78, "refractive_index_at_589_nm_by_polarisation": {"along a": 1.78, "along b": 1.76, "along c": 1.8}, "birefringence_at_long_wavelengths": 0.029, "birefringence_at_589_nm": 0.036, "abbe_number": 16, "onset_of_direct_absorption_at_1_per_μm_eV": 2.8, "onset_above_band_gap_eV": 0.09, "onset_of_direct_absorption_at_10_per_μm_eV": 5.69, "direct_absorption_at_589_nm_per_μm": 0, "efficiency_of_an_ideal_solar_cell_0.5_μm_thick_by_direct_absorption_percent": 6.5}, "ground_state": {"method": "r²SCAN+rVV10", "program": "dft", "energy_above_hull_meV_per_atom": 80, "magnetic_order": "antiferromagnetic", "kind_of_order_is_decided_in_this_method": false}, "notes_on_the_results": {"notes": ["Every transition is moved up by 1.17 eV, which makes the least direct gap 2.78 eV, as in HSE06. The band gap in HSE06 is 2.71 eV, and without phonons nothing is absorbed between the two.", "The transition across r²SCAN+rVV10's least direct gap is forbidden or nearly so: its Kane energy 2|p|²/m is under 0.01 eV. No transition at that point up to 3.0 eV higher has a mean Kane energy of 1 eV.", "The polarisations' onsets lie close together: their spread, from where one reaches 1 per μm to where all do, is 0.07 eV.", "Up to 10 eV, the mean ε₂, smoothed by 0.1 eV, has 5 peaks, of which the lowest in energy and the most prominent are 0.40 at 3.0 eV, 1.6 at 6.0 eV, 2.2 at 6.8 eV and 3.3 at 9.4 eV.", "Sunlight (AM1.5G) offers 3.9 mA/cm² above the band gap of 2.71 eV, of which a film 500 nm thick on a mirror, with no reflection at its front, absorbs 2.9 by direct transitions. With only the radiative loss of a perfect absorber with that gap, a film's efficiency would be 6.5%.", "The order of its spins splits polarisations that the given structure makes alike, so the spread of the onsets is unsure, and the birefringence may owe something to that order.", "The remaining notes are on the crystal's structure and ground state.", "The crystal's relaxation moved far from the starting structure.", "The magnetic order is undecided, since the lowest states are too close to rank with confidence."]}, "run_times": {"this_property": ["HSE06 single point with band energies (24 atoms, 18 k-points, bands at 8 k-points, spin-polarised): 2.1 min on 32 vCPUs (Intel Xeon).", "r²SCAN+rVV10 single point with independent-particle optics (24 atoms, 64 k-points, 32-point k-mesh for the optics, 230 bands, k·p interpolation between the k-points, spin-polarised): 2.9 min on 16 vCPUs (Intel Xeon).", "r²SCAN+rVV10 single point with independent-particle optics (24 atoms, 64 k-points, 1 k-point for the optics, 55 empty bands, spin-polarised): 2.0 min on 16 vCPUs (Intel Xeon).", "Together these used 2.4 vCPU-hours."]}}